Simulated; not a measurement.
{"material": "amorphous Al₃₆B₂₉Ba₁₈Y₁₇ oxide", "family": "silicate glasses and oxynitrides", "design": {"base": "Al", "second": "Ba", "second_percent": 18, "third": "B", "third_percent": 29, "fourth": "Y", "fourth_percent": 17, "nitrogen": 0}, "nominal_atomic_percent": {"Al": 14.94, "B": 12.03, "Ba": 7.47, "O": 58.51, "Y": 7.05}, "method": "One cell of this glass, which learned potentials quenched from the melt and DFT then relaxed. One cell's values scatter about the glass's. Springs kept the hot anions from pairing. So fast a quench leaves more disorder than a real glass has, and the composition may really crystallise or unmix. VASP then calculated the cells in r²SCAN+rVV10 at one k-point, without spin. A cell counts as relaxed if no force is over 0.15 eV/Å. A learned potential proposes how the ions follow a strain or a field, and directions in which it slides are pinned. That can leave one cell's modulus a fifth too high. The moduli are Voigt's averages, an upper bound. Neighbours are counted within 1.32 times the cation's usual distance to its three nearest anions, and their means are over the cations. The mean bond length averages each kind of bond's median. The formation energy is from the elements' crystals and molecules, whose runs had their own cutoff and k-meshes, with no correction. The electrons' responses are plain r²SCAN's. The spectrum is of independent electrons on a finer mesh, with the empty bands raised by HSE06's shift. Tauc's line is fitted where α is 30,000 to 200,000 per cm, and no gap is given where it ends well below the cells' lowest transitions. The index is at 633 nm, from ε∞ in a finite field, with that spectrum's dispersion.", "check_against_measurements": {"summary": "Against measurements on dense films and bulk glasses of oxides and oxynitrides, this method's mean error, and its root-mean-square error in a change, were: density 1% low and 5% (45 cases); Young's modulus 18% low and 21% (29 cases); index 1% high and 3% (34 cases); dielectric constant κ 3% low and 37% (76 cases); Tauc gap 13% low and 23% (31 cases, and 1 with no value). Over amorphous materials of all sorts, they were 1% high and 2% for 50 bond lengths, and 1% high and 13% for 53 coordination numbers. No formation energy or thermal conductivity was compared.", "properties": {"density": {"bar": "met", "least_change_taken_as_resolved": "12%"}, "Young's modulus": {"bar": "missed, with an error in a change of 21% (23% among films), against a bar of 11% and 64% for predicting no change", "least_change_taken_as_resolved": "26%"}, "refractive index": {"bar": "missed, with an error in a change of 4.1% among films, against a bar of 3.5% and 19% for predicting no change", "least_change_taken_as_resolved": "7%"}, "dielectric constant κ": {"bar": "missed, with an error in a change of 37% (45% among films), against a bar of 15% and 90% for predicting no change", "least_change_taken_as_resolved": "57%"}, "Tauc gap": {"bar": "missed, with an error in a change of 23%, against a bar of 9% and 39% for predicting no change", "least_change_taken_as_resolved": "26%"}, "mean bond length": {"bar": "missed, with an error in a change of 2.7% among films, against a bar of 2% and 22% for predicting no change", "least_change_taken_as_resolved": "4%"}, "mean coordination number": {"bar": "missed, with an error in a change of 13% (15% among films), against a bar of 10% and 69% for predicting no change", "least_change_taken_as_resolved": "17%"}}}, "atoms_in_the_cell": {"Al": 15, "B": 12, "Ba": 7, "O": 58, "Y": 7}, "density_g_per_cm3": 3.758, "youngs_modulus_gpa": 60.723, "mean_coordination": 4.951, "mean_bond_length_angstrom": 2.142, "formation_energy_ev_per_atom": -3.185, "static_dielectric_constant": 10.333, "refractive_index": 1.696, "tauc_gap_ev": 5.966, "bulk_modulus_gpa": 42.136, "shear_modulus_gpa": 24.1, "electronic_dielectric_constant": 2.825, "hse06_gap_between_levels_at_gamma_ev": 5.131, "failures": [], "structure_from_the_learned_potential": {"cubic_cell_side_angstrom": 11.052, "positions_angstrom": {"Al": [[8.685, 9.453, 2.985], [5.547, 0.669, 2.918], [7.527, 0.931, 0.987], [0.104, 9.825, 8.82], [2.38, 1.677, 10.438], [5.655, 3.383, 1.545], [5.736, 8.693, 4.026], [5.632, 0.325, 6.275], [8.173, 3.707, 0.794], [2.72, 4.642, 5.557], [5.29, 5.655, 8.473], [2.444, 10.888, 7.262], [0.158, 3.299, 5.891], [4.711, 8.93, 7.061], [3.593, 4.82, 10.84]], "B": [[4.78, 5.94, 4.124], [10.665, 7.987, 4.033], [0.815, 0.866, 1.713], [1.506, 2.338, 8.016], [4.809, 3.216, 7.117], [9.453, 3.997, 7.845], [5.092, 9.855, 1.552], [0.805, 9.806, 0.469], [3.402, 6.837, 6.793], [7.91, 5.243, 9.249], [10.324, 4.874, 2.24], [8.258, 9.883, 0.089]], "Ba": [[2.444, 7.297, 2.33], [8.434, 5.639, 4.567], [7.911, 8.765, 8.103], [10.994, 6.406, 10.604], [6.418, 6.772, 0.836], [2.095, 3.678, 2.364], [5.535, 1.288, 9.43]], "O": [[1.361, 3.916, 4.825], [7.969, 0.035, 10.422], [1.013, 3.437, 7.437], [1.048, 1.959, 9.273], [9.591, 4.802, 1.049], [0.902, 10.518, 1.693], [4.648, 8.806, 0.851], [10.18, 7.442, 5.201], [4.045, 3.625, 6.061], [5.055, 3.925, 8.237], [7.924, 2.608, 5.13], [3.399, 3.065, 10.563], [3.487, 5.409, 4.14], [5.559, 2.088, 6.886], [4.854, 7.227, 3.612], [2.456, 1.552, 7.453], [7.026, 6.017, 8.542], [1.859, 9.836, 8.568], [1.533, 8.7, 0.251], [7.154, 4.111, 2.223], [6.612, 2.434, 0.366], [5.708, 11.006, 1.109], [4.904, 9.934, 2.956], [3.148, 8.177, 6.671], [7.598, 4.725, 10.449], [4.634, 4.751, 1.232], [1.105, 1.626, 0.641], [10.615, 1.702, 5.406], [2.096, 5.512, 0.3], [10.698, 8.243, 8.251], [0.903, 8.51, 4.143], [5.183, 8.832, 8.722], [10.024, 11.042, 8.234], [8.502, 10.284, 1.413], [1.291, 10.248, 6.125], [4.678, 6.493, 7.05], [9.8, 4.229, 6.547], [5.797, 9.074, 5.716], [9.194, 5.089, 8.687], [9.336, 10.697, 4.082], [9.958, 4.021, 3.265], [7.123, 0.017, 7.137], [3.338, 0.235, 10.351], [0.478, 1.441, 2.878], [0.292, 5.743, 2.349], [9.037, 2.079, 0.892], [4.797, 2.317, 2.668], [7.248, 1.157, 2.742], [5.421, 0.786, 4.651], [4.443, 6.058, 9.91], [5.852, 5.238, 4.53], [8.208, 8.634, 10.697], [2.315, 6.027, 6.604], [11.001, 10.31, 10.568], [7.271, 8.5, 3.277], [9.941, 8.218, 2.906], [9.225, 2.731, 8.36], [4.175, 10.654, 7.02]], "Y": [[10.069, 1.35, 10.038], [0.883, 8.039, 6.453], [9.175, 1.98, 3.429], [3.468, 9.18, 10.029], [8.836, 1.251, 6.697], [0.406, 10.805, 4.302], [5.884, 2.984, 4.628]]}}, "structure_relaxed_by_dft": {"cubic_cell_side_angstrom": 11.041, "positions_angstrom": {"Al": [[8.697, 9.429, 2.955], [5.527, 0.67, 2.925], [7.508, 0.919, 0.992], [0.122, 9.818, 8.784], [2.357, 1.66, 10.417], [5.591, 3.376, 1.505], [5.785, 8.622, 4.004], [5.628, 0.422, 6.289], [8.133, 3.696, 0.817], [2.688, 4.612, 5.567], [5.228, 5.707, 8.498], [2.506, 10.832, 7.256], [0.183, 3.269, 5.854], [4.755, 8.863, 7.0], [3.518, 4.828, 10.815]], "B": [[4.783, 5.925, 4.124], [10.687, 7.982, 3.979], [0.788, 0.862, 1.697], [1.62, 2.313, 8.002], [4.805, 3.249, 7.122], [9.432, 3.998, 7.887], [5.112, 9.835, 1.551], [0.824, 9.788, 0.461], [3.39, 6.848, 6.73], [7.859, 5.265, 9.265], [10.274, 4.891, 2.284], [8.253, 9.869, 0.071]], "Ba": [[2.45, 7.257, 2.334], [8.438, 5.607, 4.678], [7.91, 8.776, 8.066], [10.895, 6.511, 10.681], [6.433, 6.75, 0.94], [2.05, 3.669, 2.336], [5.477, 1.259, 9.452]], "O": [[1.329, 3.945, 4.765], [7.953, 0.036, 10.396], [1.212, 3.37, 7.289], [1.042, 2.014, 9.235], [9.53, 4.821, 1.096], [0.896, 10.506, 1.684], [4.672, 8.78, 0.855], [10.169, 7.454, 5.148], [4.033, 3.608, 6.049], [5.011, 3.979, 8.241], [7.907, 2.637, 5.136], [3.377, 3.055, 10.551], [3.495, 5.391, 4.159], [5.592, 2.134, 6.918], [4.87, 7.187, 3.544], [2.627, 1.486, 7.61], [6.962, 6.062, 8.598], [1.887, 9.757, 8.534], [1.551, 8.674, 0.263], [7.076, 4.096, 2.234], [6.596, 2.429, 0.365], [5.699, 11.003, 1.104], [4.957, 9.909, 2.969], [3.162, 8.186, 6.526], [7.58, 4.725, 10.463], [4.588, 4.764, 1.204], [1.056, 1.619, 0.61], [10.596, 1.685, 5.393], [2.005, 5.471, 0.313], [10.67, 8.248, 8.215], [0.944, 8.499, 4.129], [5.172, 8.824, 8.687], [10.041, 0.02, 8.22], [8.477, 10.28, 1.401], [1.305, 10.284, 6.122], [4.661, 6.527, 7.052], [9.852, 4.168, 6.599], [5.9, 8.88, 5.704], [9.129, 5.128, 8.654], [9.325, 10.67, 4.061], [9.912, 4.017, 3.299], [7.122, 0.026, 7.096], [3.287, 0.192, 10.384], [0.466, 1.443, 2.869], [0.246, 5.772, 2.399], [9.017, 2.08, 0.916], [4.752, 2.3, 2.633], [7.222, 1.159, 2.752], [5.374, 0.819, 4.656], [4.311, 6.119, 9.895], [5.866, 5.259, 4.573], [8.225, 8.614, 10.673], [2.295, 6.03, 6.588], [11.009, 10.279, 10.535], [7.299, 8.432, 3.205], [9.994, 8.248, 2.835], [9.194, 2.746, 8.434], [4.225, 10.594, 6.939]], "Y": [[10.071, 1.354, 10.042], [0.886, 8.033, 6.428], [9.161, 1.964, 3.444], [3.483, 9.105, 10.027], [8.821, 1.289, 6.725], [0.414, 10.783, 4.289], [5.882, 3.021, 4.569]]}}, "run_times": ["melt and quench on the learned potential PET-MAD-S 1.6 (with VASP's single points, to correct its pressure), 6 runs (99 to 101 atoms): 3,677 to 5,063 s each on 4 vCPUs (Intel Xeon).", "r²SCAN+rVV10 relaxation in VASP, 6 runs (99 to 101 atoms): 252 to 1,903 s each on 16 vCPUs (AMD EPYC, Intel Xeon).", "r²SCAN response to a field in VASP, 4 runs (99 to 101 atoms): 826 to 1,698 s each on 16 vCPUs (AMD EPYC, Intel Xeon).", "r²SCAN+rVV10 force constants in VASP, 4 runs (99 to 101 atoms): 407 to 789 s each on 16 vCPUs (AMD EPYC, Intel Xeon).", "r²SCAN+rVV10 elastic constants in VASP, 5 runs (99 to 101 atoms): 430 to 973 s each on 16 vCPUs (AMD EPYC, Intel Xeon).", "HSE06 levels in VASP, 4 runs (99 to 101 atoms): 151 to 278 s each on 16 vCPUs (AMD EPYC, Intel Xeon).", "r²SCAN optical spectrum in VASP, 4 runs (99 to 101 atoms): 369 to 766 s each on 16 vCPUs (AMD EPYC, Intel Xeon)."]}